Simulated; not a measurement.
{"material": "amorphous SiO₂/largely crystalline HfO₂ with an oxide layer of 50% Nd and 50% U, at 3.6×10¹⁴ cations/cm²", "family": "thinner and thicker dipole layers between amorphous silica and largely crystalline hafnia", "design": {"dopant": "U", "codopant": "Nd", "share": 50, "cations": 4}, "added_cations_1e14_per_cm2": {"Nd": 1.81, "U": 1.81}, "method": "Learned potentials made this structure. NEP89 quenched the two films, and PET-MAD relaxed them, and then, with every mass set to 25 u, melted the middle of the stack at 5000 K, held it at 3200 K for 4.5 ps, cooled it to 1400 K in 9 ps and then to 100 K, and relaxed it. r²SCAN in our DFT code at 500 eV (PAW, Γ point, dipole correction) then relaxed it for up to 12 steps, towards 0.12 eV/Å. Atoms tagged 0 stayed where the potentials put them, and those tagged 2 moved as one body. The undoped stacks' and crystalline oxides' values were calculated beforehand in our DFT code, with the same PAW files. A threshold shift is the vacuum step of a blank, which is the same stack with a layer of HfO₂, less this stack's. The learned potential is poor for open 4f shells, so it melted La in place of Nd, and only the DFT relaxation tells the two apart. There Nd is trivalent, with its 4f electrons held in the core, so their levels are left out of the gap. The blank's layer has as many cations as this one. What HSE06 adds to the blank is taken from a blank with eight. No cell was tested for whether bonds still join the silica to the hafnia.", "check_against_measurements": "At this dose the method failed its check. With La, Al and Y, mean shifts from the blank were 0.165 V off, where predicting no shift gives 0.166, though the three came out in the measured order. From the stack with no layer, which wasn't the check's zero, they were 0.05 V off. The measured values were interpolated or scaled from other doses, and the other elements and quantities are unchecked at this one. No measured shift was compared for Nd. No measured shift was compared for U.", "limits": "There is no silicon channel, gate metal or fixed charge, and the layer was put at the interface by hand. The potentials have no explicit long-range electrostatics. PET-MAD's energies favour large dipoles more than r²SCAN's do, so it probably exaggerates differences between layers. The slab's free faces can set its gap. The melt's height is fixed by an assumed volume for each oxide, which the added thickness mostly repeats.", "note": "This is one small glass. Its step scatters from glass to glass by 0.6 to 1.2 V, depending on the layer, so only the mean of many is a prediction. A state's shares are as our DFT code divides it among the atoms, and another division would give other shares.", "caution": "Some of these results are doubtful; see the notes after them.", "zero_of_the_shifts": "The blank only adds HfO₂ to HfO₂, which should shift nothing, yet its vacuum step lies 0.21 ± 0.05 V from that of the stack with no layer, for an unknown cause. So the zero of these shifts is unsure by about that much, and those from the blank were mostly more negative than the measured ones.", "threshold_shift_of_all_cells_V": {"mean": -0.228, "standard_error": 0.063, "cells": 125, "mean_from_the_stack_with_no_layer": -0.016}, "r2SCAN": {"vacuum_step_hafnia_less_silica_eV": -1.255, "slab_gap_eV": 1.954, "highest_filled_state_shares": {"O": 0.94, "Si": 0.0, "Hf": 0.05, "U": 0.01, "Nd": 0.0}, "lowest_empty_state_shares": {"O": 0.1, "Si": 0.0, "Hf": 0.01, "U": 0.89, "Nd": 0.0}, "threshold_shift_V": 0.066, "largest_force_left_eV_per_angstrom": 0.108, "dopants": {"Nd": {"effective_coordination_number": 4.84, "oxygen_bond_angstrom": 2.34, "share_of_its_oxygens_on_Si": 0.5, "share_of_its_oxygens_on_Hf": 0.25}, "U": {"effective_coordination_number": 3.89, "oxygen_bond_angstrom": 1.973, "share_of_its_oxygens_on_Si": 0.09, "share_of_its_oxygens_on_Hf": 0.64}}, "Si_O_Si_bridges": 45, "oxygens_on_one_Si": 6, "O_O_bonds": 0}, "structure_from_the_learned_potentials": {"cell_angstrom": [10.5, 10.5, 29.0], "elements": "O O Si O O O O O O O Si O O O Si Si O O Si Si O O Si Si O O Si O Si Si O Si Si Si Si Si O Si Si O Si O Si O O O O O Si O O O O O O Si O O O O O O O Si O O Si O O O O O O Hf Hf Hf O O O Hf O O O O O Hf O O O Hf Hf Hf O O O Hf O O O O O Hf O O O O O O O Hf O O O O Hf O Hf O O Hf Hf O O O Hf O O O O O Hf O Hf Hf Hf Hf O Hf O O O Hf O Hf O O O O O U O O Nd O U O Nd", "tags": "1010001011010010111101101000001110001111111110101111000010000010000101112211222121112211111212222121121221212212111112122111222222211112111222211111111111111", "positions_angstrom": [[8.729, 8.674, 10.409], [10.096, 2.97, 6.421], [1.267, 9.848, 11.778], [10.276, 7.886, 8.544], [8.275, 9.634, 7.901], [0.673, 5.413, 7.662], [8.428, 5.086, 10.592], [6.567, 9.819, 5.756], [1.101, 6.338, 10.115], [1.554, 0.538, 12.848], [7.968, 6.648, 6.77], [7.722, 8.404, 12.664], [10.433, 0.871, 7.965], [6.603, 4.826, 8.762], [6.489, 7.384, 12.259], [10.237, 1.318, 6.411], [7.552, 3.536, 13.175], [2.028, 2.727, 14.354], [7.718, 2.143, 12.298], [1.55, 5.065, 11.037], [8.426, 7.992, 5.914], [3.594, 2.237, 11.425], [6.267, 4.498, 12.948], [3.906, 7.888, 8.32], [4.974, 7.926, 12.4], [9.047, 0.356, 5.786], [1.273, 0.52, 8.796], [5.052, 3.951, 6.94], [8.095, 9.594, 6.288], [8.754, 8.41, 8.852], [5.944, 4.531, 11.342], [4.028, 8.813, 11.378], [3.102, 2.743, 9.982], [2.573, 0.771, 6.256], [4.541, 2.48, 7.391], [5.128, 10.182, 6.421], [4.451, 1.547, 17.577], [2.51, 1.194, 14.068], [9.179, 8.152, 11.864], [9.545, 6.714, 12.441], [6.878, 5.334, 10.27], [4.6, 10.309, 11.364], [4.664, 1.239, 12.11], [2.673, 4.285, 10.12], [1.499, 4.61, 16.247], [2.347, 10.496, 7.692], [6.178, 1.733, 11.973], [4.578, 6.407, 8.171], [9.384, 3.794, 10.411], [0.268, 4.048, 11.189], [6.625, 6.892, 10.721], [8.564, 2.509, 10.951], [7.896, 7.128, 8.339], [5.435, 1.147, 7.103], [3.135, 2.264, 6.595], [9.962, 4.317, 7.383], [8.471, 0.977, 13.045], [4.354, 2.448, 8.997], [2.32, 7.533, 8.081], [6.473, 6.124, 6.413], [8.878, 5.3, 6.66], [1.109, 0.936, 5.576], [4.108, 8.321, 9.855], [0.96, 6.769, 8.556], [9.624, 3.639, 8.83], [4.681, 8.892, 7.306], [5.628, 5.337, 7.563], [1.831, 1.921, 9.408], [3.78, 10.468, 5.497], [10.342, 9.215, 12.32], [4.079, 1.093, 13.611], [1.066, 10.143, 10.169], [5.691, 5.642, 21.493], [6.946, 2.14, 23.074], [0.72, 2.37, 19.287], [8.273, 1.154, 18.222], [8.414, 5.644, 21.679], [5.691, 2.141, 21.492], [5.654, 0.392, 23.449], [3.507, 7.417, 17.602], [5.652, 7.397, 23.448], [1.806, 4.012, 19.292], [10.25, 7.753, 14.908], [7.763, 0.024, 16.623], [0.399, 3.893, 23.44], [9.53, 7.393, 21.967], [4.394, 9.31, 17.706], [9.718, 7.403, 19.83], [7.354, 5.704, 18.853], [8.906, 6.35, 14.364], [2.8, 0.483, 17.399], [6.948, 9.139, 23.074], [1.694, 2.156, 17.327], [3.166, 2.144, 21.688], [5.694, 9.138, 21.49], [9.528, 3.893, 21.966], [0.4, 0.392, 23.441], [2.398, 0.31, 15.415], [8.416, 9.142, 21.68], [9.799, 2.428, 17.824], [5.029, 7.618, 15.845], [4.278, 7.396, 21.978], [9.776, 8.788, 17.66], [8.095, 7.391, 23.497], [2.84, 3.893, 23.5], [6.823, 8.379, 18.18], [5.652, 3.895, 23.449], [1.81, 7.016, 18.727], [8.093, 3.893, 23.492], [1.69, 9.142, 23.074], [9.825, 3.92, 19.917], [0.398, 7.393, 23.441], [4.604, 7.417, 19.764], [1.666, 0.469, 19.235], [5.494, 5.557, 19.322], [4.469, 5.729, 17.67], [5.412, 2.032, 19.216], [0.442, 5.637, 21.484], [9.643, 4.684, 14.895], [1.692, 5.64, 23.073], [6.947, 5.643, 23.074], [2.471, 7.043, 15.936], [4.318, 0.355, 19.931], [4.683, 3.823, 19.859], [9.529, 0.394, 21.968], [3.163, 9.145, 21.688], [2.839, 0.393, 23.503], [3.164, 5.644, 21.687], [0.438, 2.141, 21.486], [8.095, 0.391, 23.495], [4.28, 0.394, 21.979], [9.629, 0.351, 19.693], [8.453, 7.11, 18.085], [0.454, 9.304, 19.258], [5.52, 9.329, 19.463], [4.28, 3.895, 21.977], [7.901, 7.239, 15.998], [0.689, 7.551, 16.639], [6.562, 9.7, 14.484], [0.44, 9.138, 21.486], [8.412, 2.142, 21.68], [1.692, 2.142, 23.072], [2.838, 7.393, 23.501], [0.553, 5.502, 19.404], [10.11, 6.028, 17.545], [9.992, 1.653, 15.301], [2.494, 8.786, 11.904], [6.816, 0.346, 19.39], [7.044, 2.651, 18.322], [0.404, 3.164, 15.915], [2.119, 5.481, 12.459], [5.03, 4.249, 13.873], [3.07, 5.165, 14.422], [1.738, 9.128, 17.512], [6.276, 8.997, 16.175], [6.842, 6.092, 13.275], [9.13, 10.141, 14.571]]}, "structure_after_r2SCAN": {"cell_angstrom": [10.5, 10.5, 29.0], "elements": "O O Si O O O O O O O Si O O O Si Si O O Si Si O O Si Si O O Si O Si Si O Si Si Si Si Si O Si Si O Si O Si O O O O O Si O O O O O O Si O O O O O O O Si O O Si O O O O O O Hf Hf Hf O O O Hf O O O O O Hf O O O Hf Hf Hf O O O Hf O O O O O Hf O O O O O O O Hf O O O O Hf O Hf O O Hf Hf O O O Hf O O O O O Hf O Hf Hf Hf Hf O Hf O O O Hf O Hf O O O O O U O O Nd O U O Nd", "tags": "1010001011010010111101101000001110001111111110101111000010000010000101112211222121112211111212222121121221212212111112122111222222211112111222211111111111111", "positions_angstrom": [[8.728, 8.683, 10.406], [10.096, 2.97, 6.421], [1.228, 9.869, 11.773], [10.276, 7.886, 8.544], [8.275, 9.634, 7.901], [0.673, 5.413, 7.662], [8.404, 5.119, 10.582], [6.567, 9.819, 5.756], [1.078, 6.355, 10.124], [1.54, 0.596, 12.781], [7.968, 6.648, 6.77], [7.722, 8.419, 12.655], [10.433, 0.871, 7.965], [6.603, 4.826, 8.762], [6.448, 7.451, 12.212], [10.237, 1.318, 6.411], [7.395, 3.593, 13.161], [1.935, 2.735, 14.361], [7.596, 2.206, 12.271], [1.532, 5.068, 11.026], [8.426, 7.992, 5.914], [3.512, 2.325, 11.425], [6.111, 4.558, 12.913], [3.906, 7.888, 8.32], [4.956, 8.023, 12.348], [9.047, 0.356, 5.786], [1.273, 0.52, 8.796], [5.052, 3.951, 6.94], [8.095, 9.594, 6.288], [8.754, 8.41, 8.852], [5.86, 4.603, 11.301], [3.968, 8.872, 11.351], [3.075, 2.776, 9.949], [2.573, 0.771, 6.256], [4.541, 2.48, 7.391], [5.128, 10.182, 6.421], [4.136, 1.538, 17.491], [2.441, 1.204, 14.042], [9.186, 8.161, 11.856], [9.502, 6.707, 12.419], [6.856, 5.373, 10.259], [4.475, 10.388, 11.317], [4.569, 1.306, 12.085], [2.632, 4.318, 10.054], [1.236, 4.491, 16.27], [2.347, 10.496, 7.692], [6.066, 1.816, 11.892], [4.578, 6.407, 8.171], [9.356, 3.821, 10.407], [0.244, 4.056, 11.184], [6.616, 6.942, 10.688], [8.505, 2.566, 10.967], [7.896, 7.128, 8.339], [5.435, 1.147, 7.103], [3.135, 2.264, 6.595], [9.962, 4.317, 7.383], [8.27, 1.003, 13.02], [4.354, 2.448, 8.997], [2.32, 7.533, 8.081], [6.473, 6.124, 6.413], [8.878, 5.3, 6.66], [1.109, 0.936, 5.576], [4.085, 8.355, 9.842], [0.96, 6.769, 8.556], [9.624, 3.639, 8.83], [4.681, 8.892, 7.306], [5.628, 5.337, 7.563], [1.824, 1.929, 9.384], [3.78, 10.468, 5.497], [10.31, 9.245, 12.343], [4.021, 1.156, 13.604], [1.046, 10.145, 10.162], [5.256, 5.575, 21.39], [6.511, 2.073, 22.972], [0.316, 2.289, 19.207], [7.912, 1.101, 18.126], [7.979, 5.577, 21.577], [5.257, 2.074, 21.39], [5.219, 0.324, 23.347], [3.138, 7.377, 17.51], [5.217, 7.33, 23.346], [1.397, 3.936, 19.227], [9.903, 7.85, 14.865], [7.446, -0.023, 16.493], [-0.036, 3.826, 23.338], [9.095, 7.325, 21.865], [4.091, 9.261, 17.581], [9.287, 7.315, 19.74], [6.937, 5.66, 18.744], [8.704, 6.342, 14.275], [2.522, 0.419, 17.38], [6.513, 9.072, 22.972], [1.372, 2.068, 17.29], [2.731, 2.076, 21.586], [5.259, 9.07, 21.388], [9.094, 3.825, 21.864], [-0.035, 0.325, 23.339], [2.307, 0.3, 15.37], [7.981, 9.074, 21.578], [9.453, 2.342, 17.669], [4.678, 7.567, 15.734], [3.843, 7.328, 21.876], [9.443, 8.735, 17.602], [7.66, 7.323, 23.395], [2.406, 3.825, 23.398], [6.485, 8.336, 18.095], [5.218, 3.828, 23.347], [1.406, 6.972, 18.649], [7.658, 3.825, 23.39], [1.256, 9.074, 22.972], [9.408, 3.845, 19.794], [-0.036, 7.325, 23.339], [4.197, 7.365, 19.643], [1.285, 0.392, 19.175], [5.081, 5.497, 19.217], [4.075, 5.674, 17.555], [5.071, 1.983, 19.137], [0.007, 5.569, 21.382], [9.501, 4.715, 14.825], [1.257, 5.573, 22.97], [6.512, 5.575, 22.971], [2.102, 6.93, 15.855], [3.921, 0.283, 19.804], [4.286, 3.761, 19.75], [9.094, 0.326, 21.866], [2.729, 9.078, 21.586], [2.405, 0.326, 23.401], [2.73, 5.577, 21.584], [0.004, 2.073, 21.384], [7.66, 0.324, 23.393], [3.845, 0.326, 21.877], [9.247, 0.311, 19.601], [8.09, 7.03, 18.004], [0.103, 9.244, 19.181], [5.154, 9.273, 19.373], [3.845, 3.828, 21.875], [7.559, 7.252, 15.908], [0.341, 7.509, 16.572], [6.33, 9.517, 14.37], [0.006, 9.07, 21.384], [7.977, 2.074, 21.578], [1.258, 2.075, 22.97], [2.403, 7.325, 23.399], [0.15, 5.426, 19.311], [9.744, 5.971, 17.44], [9.909, 1.498, 15.159], [2.447, 8.795, 11.904], [6.448, 0.279, 19.288], [6.712, 2.609, 18.27], [0.177, 3.062, 15.824], [2.105, 5.447, 12.459], [4.878, 4.351, 13.846], [2.864, 5.044, 14.478], [1.446, 9.059, 17.419], [5.965, 8.909, 16.089], [6.729, 6.145, 13.228], [8.779, 10.081, 14.52]]}, "notes_on_the_results": {"known_limit": "Where our DFT code holds a lanthanide's 4f shell in the core, it uses pslibrary's PAW files with an added f projector. That projector was set by agreement with VASP, so a repeat in VASP isn't wholly independent. "}, "run_times": ["melt and quench of 2 cells with the learned potential PET-MAD, 64 runs (157 atoms): 1,991 to 5,179 s each on 4 vCPUs (AMD EPYC, Intel Xeon).", "r²SCAN relaxation in our DFT code, 126 runs (157 atoms): 367 to 2,082 s each on 16 vCPUs (AMD EPYC, Intel Xeon).", "HSE06 single point in our DFT code, 4 runs (157 atoms): 545 to 947 s each on 16 vCPUs (AMD EPYC)."]}